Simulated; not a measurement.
{"formula": "Rb6Si10O23", "space_group": "Amm2", "property": "surface energy and band edges", "of": {"face": "(0 1 0)", "termination": "O, with 4 O at 0.25 Å beneath it as cut"}, "method": {"name": "r²SCAN on a slab", "program": "dft"}, "notes": ["The cut breaks 10.5 Rb–O (3.17 to 3.42 Å) and 5.3 Si–O (1.66 Å) bonds per nm², for the two new faces together.", "The slab is bare and stoichiometric. A learned potential (PET-OMat) chose its cut and starting positions, from which r²SCAN relaxed it, with its middle held.", "The remaining notes are on the crystal's structure and ground state.", "The gap in r²SCAN is typically 20 to 30% too narrow, by our tests."], "caution": "Some of these results are doubtful; see the notes after them.", "values": {"surface_energy_J_per_m2": null, "ionisation_energy_eV": null, "electron_affinity_eV": null}, "structure": {"cell": {"a": 8.122, "b": 16.454, "c": 9.348}, "sites": [["Rb", "2a", 0, 0, 0.0034], ["Rb", "2b", 0.5, 0, 0], ["Rb", "4d", 0, 0.121, 0.6343], ["Rb", "4e", 0.5, 0.1195, 0.6353], ["Si", "4c", 0.2001, 0, 0.3566], ["Si", "8f", 0.1898, 0.204, 0.9429], ["Si", "8f", 0.3117, 0.1697, 0.238], ["O", "2a", 0, 0, 0.3388], ["O", "4c", 0.2589, 0, 0.5161], ["O", "4d", 0, 0.2304, 0.9049], ["O", "4e", 0.5, 0.1743, 0.1809], ["O", "8f", 0.1993, 0.2138, 0.119], ["O", "8f", 0.2434, 0.1196, 0.8805], ["O", "8f", 0.2625, 0.0758, 0.2554], ["O", "8f", 0.2981, 0.2165, 0.3891]], "relaxed_in": "r²SCAN", "starting_structure": "a calculated one from the Materials Project", "slab": {"atoms": 78, "thickness_A": 16.5, "surface_cell": {"a": 8.12, "b": 9.35, "gamma": 90.0}}}, "ground_state": {"method": "r²SCAN", "program": "dft", "energy_above_hull_meV_per_atom": 7, "magnetic_order": "none"}, "notes_on_the_results": {"notes": ["More than 3.5 Å below the face, neighbouring atoms move 1.1 Å against each other as the slab relaxes, so it may no longer be a piece of this crystal. So its figures are unreliable, and none is given as a value.", "The remaining notes are on the crystal's structure and ground state.", "Another structure of this formula, a measured one (COD 1528018) in space group Amm2 too but with its atoms arranged differently, lies 6 meV per atom below the crystal."], "on_the_method": {"known_error": "None applies, since it gives no value."}}, "run_times": {"this_property": ["The learned potential PET-OMat, first guess at the structure, which DFT may not use (39 atoms): 10 s on 4 vCPUs (AMD EPYC).", "The learned potential PET-OMat, screening and relaxations of candidate slabs, 6 runs: from 2.7 min (at most 128 atoms, 1 face) to 34 min (at most 128 atoms, 12 faces) on 16 vCPUs, summing to 66 min.", "r²SCAN single point, 21 runs: from 35 s (78 atoms, 9 k-points, cell with vacuum) to 6.8 min (117 atoms, 30 k-points, cell with vacuum) on 16 vCPUs, summing to 57 min.", "r²SCAN single point, 5 runs (39 atoms): from 24 s (3×3×3 k-mesh) to 55 s (30 k-points) on 4 vCPUs (AMD EPYC), summing to 3.0 min.", "r²SCAN relaxation in a fixed cell (78 atoms, 4 k-points, cell with vacuum, 28 steps): 1.9 min on 16 vCPUs (AMD EPYC).", "r²SCAN single point with band energies, 2 runs (39 atoms, bands at 1 k-point): 15 s (8 k-points) and 28 s (3×3×3 k-mesh) on 4 vCPUs (AMD EPYC).", "HSE06 single point (39 atoms, 8 k-points): 20 s on 16 vCPUs (AMD EPYC).", "Together these used 34 vCPU-hours.", "These runs were for 10 cuts of its faces together."]}}